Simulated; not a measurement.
{"formula": "CsHgBe2F8", "space_group": "C2/m", "property": "relaxed structure and formation energy", "method": {"name": "r²SCAN", "program": "dft", "known_error": "On oxides and halides in our tests, it missed measured formation enthalpies by 0.07 eV per atom and volumes by 1% on average. Its competing phases and elements may have used any of our builds. Put on one zero, their energies agreed within 0.13 meV per atom in nine of ten, but about one magnetic run in fifty ended in another state."}, "notes": ["A learned potential took the relaxation's first steps, and DFT finished it. No distortion of lower symmetry was looked for, except any that an order of spins or orbitals brings, so the crystal may be unstable against one.", "The values with spin–orbit coupling rest on a further run, with no atom moved and the spins started along c. All the others leave it out.", "The hull is built from a list of measured and predicted phases of these elements, in the same method. Most of those were relaxed by a learned potential and then loosely by DFT, which in a few left the potential's cell as it was.", "A label such as F1 counts that element's sites, in the structure's order.", "The formation energy is relative to bcc Cs, solid Hg, hcp Be and F₂ molecules.", "Our list of phases has no other structure of this formula, so none was compared.", "Its gap is called direct or indirect in the zone of the magnetic cell, which is twice as large as the crystal's primitive cell and folds its bands.", "r²SCAN can choose the wrong magnetic order, or give one to a crystal that really has none."], "caution": "Some of these results are doubtful; see the notes after them.", "values": {"formation_energy_eV_per_atom": -2.654, "energy_above_hull_meV_per_atom": 66, "cohesive_energy_eV_per_atom": 3.97, "band_gap_eV": 0.27, "gap_is_direct": false, "least_direct_gap_eV": 0.33, "density_g_per_cm3": 4.36, "volume_Å3_per_atom": 15.99, "magnetic_order": "antiferromagnetic", "kind_of_order_is_decided_in_this_method": true, "net_moment_μB_per_formula_unit": 0.0, "formation_energy_with_spin_orbit_eV_per_atom": -2.657, "band_gap_with_spin_orbit_eV": 0.29, "dimensions_of_bonding": 3, "is_polar": false, "nearest_neighbours_Å": {"Be–F": 1.48, "Hg–F": 2.07, "Cs–F": 3.09}, "neighbours": {"Cs": "10 F (2 at 3.09, 4 at 3.10 and 4 at 3.30 Å)", "Hg": "6 F (2 at 2.07 and 4 at 2.25 Å) [HgF₆ octahedron, angles 85 to 95°]", "Be": "4 F (1 at 1.48, 2 at 1.55 and 1 at 1.64 Å) [BeF₄ tetrahedron, uneven bonds, angles 103 to 116°]", "F1": "1 Be at 1.64 Å and 1 Hg at 2.07 Å", "F2": "1 Be at 1.48 Å and 3 Cs (1 at 3.09 and 2 at 3.30 Å)", "F3": "1 Be at 1.55 Å, 1 Hg at 2.25 Å and 1 Cs at 3.10 Å"}, "shortest_distances_of_other_pairs_Å": {"Hg–Be": 3.37, "Cs–Be": 3.79}, "lowest_mixture_of_other_formulas": [{"formula": "CsBe2F5", "space_group": "P4_132", "share_of_atoms": 0.667, "formation_energy_eV_per_atom": -3.444, "structure_is_from": "the Materials Project"}, {"formula": "HgF4", "space_group": "P2_1/c", "share_of_atoms": 0.208, "formation_energy_eV_per_atom": -1.067, "structure_is_from": "our own calculations"}, {"formula": "HgF2", "space_group": "Fm-3m", "share_of_atoms": 0.125, "formation_energy_eV_per_atom": -1.614, "structure_is_from": "the Materials Project"}], "energy_above_that_mixture_meV_per_atom": 66}, "structure": {"cell": {"a": 8, "b": 5.574, "c": 8.732, "beta": 99.65}, "sites": [["Cs", "2a", 0, 0, 0], ["Hg", "2c", 0, 0, 0.5], ["Be", "4i", 0.3969, 0, 0.7048], ["F", "4i", 0.262, 0, 0.5418], ["F", "4i", 0.322, 0, 0.8488], ["F", "8j", 0.0046, 0.2715, 0.6909]], "relaxed_in": "r²SCAN", "before_relaxation": {"source": "a calculated one from the Alexandria database", "space_group": "C2/m", "cell": {"a": 8.082, "b": 5.652, "c": 8.815, "beta": 99.37}, "sites": [["Cs", "2a", 0, 0, 0], ["Hg", "2c", 0, 0, 0.5], ["Be", "4i", 0.4005, 0, 0.7026], ["F", "4i", 0.2715, 0, 0.5448], ["F", "4i", 0.3305, 0, 0.8513], ["F", "8j", 0.0101, 0.2707, 0.6944]]}}, "notes_on_the_results": {"notes": ["Through its 6 F, Hg shares corners with 6 Be. Through its 4 F, Be shares corners with 3 Hg. That count leaves out Cs.", "Spin–orbit coupling changes the gap by at most a third, and on average narrows the direct gaps by under a third of the least one, so the bands are taken not to be inverted by it.", "In r²SCAN, a gap as narrow as this crystal's is often half the real one, or less."]}, "run_times": {"relaxation_and_ground_state": ["The learned potential PET-MAD, first guess at the structure, which DFT may not use (12 atoms): 11 s on 4 vCPUs (AMD EPYC).", "r²SCAN single point, 2 runs (12 atoms): 5 s (147 k-points, light settings) and 6 s (50 k-points, spin-polarised) on 4 vCPUs (AMD EPYC).", "r²SCAN single point, 14 runs (spin-polarised): from 4 s (12 atoms, 147 k-points, light settings) to 54 s (24 atoms, 256 k-points) on 16 vCPUs, summing to 3.8 min.", "r²SCAN relaxation (12 atoms, 243 k-points, spin-polarised, 11 steps): 36 s on 16 vCPUs (Intel Xeon).", "r²SCAN single point with band energies, 3 runs (24 atoms, spin-polarised): from 9 s (32 k-points, bands at 16 k-points) to 97 s (256 k-points, bands at 200 k-points) on 16 vCPUs, summing to 2.9 min.", "r²SCAN+SOC single point with band energies, 2 runs (24 atoms, 32 k-points): 39 s (bands at 16 k-points) and 92 s (with a search for the band edges over many further k-points) on 16 vCPUs (Intel Xeon).", "Together these used 2.5 vCPU-hours."]}}